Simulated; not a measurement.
{"formula": "TlInP2Se6", "space_group": "P-1", "property": "relaxed structure and ground state", "method": {"name": "LDA", "program": "dft", "in_general": "The crystal is relaxed with density functional theory in a plane-wave PAW code, using LDA, the local density approximation, with spin. DFT starts from a learned potential's guess (PET-MAD or PET-OMat) where that lies near the starting structure, and from the starting structure too where the guess goes far. A few collinear magnetic orders are tried wherever a moment survives, and the relaxation keeps the starting symmetry unless such an order lowers it. All this is at 0 K, for perfectly ordered crystals, without zero-point energy, spin–orbit coupling, a Hubbard U or long-range dispersion forces.", "caveats": ["Spin–orbit coupling, which is left out, may narrow this gap. In our tests on 202 insulators with thallium, pooled over methods from PBE and r²SCAN to hybrids and G₀W₀, it took 0.15 eV off the gap in the median, and up to 1.0.", "Its PAW files were made for PBE, and in tests two programs' LDA formation energies typically differed by 0.01 eV per atom, and by 0.02 in oxides."]}, "values": {"volume_Å3_per_atom": 24.68, "density_g_per_cm3": 5.75, "formation_energy_eV_per_atom": -0.243, "band_gap_eV": 1.21, "least_direct_gap_eV": 1.34, "magnetic_order": "none"}, "structure": {"cell": {"a": 6.351, "b": 7.355, "c": 11.924, "alpha": 99.94, "beta": 93.9, "gamma": 114.4}, "sites": [["Tl", "2i", 0.1794, 0.3302, 0.0413], ["In", "2i", 0.2903, 0.0589, 0.5952], ["P", "2i", 0.0611, 0.6504, 0.2955], ["P", "2i", 0.2011, 0.9524, 0.2442], ["Se", "2i", 0.0707, 0.2942, 0.538], ["Se", "2i", 0.1017, 0.9812, 0.7865], ["Se", "2i", 0.2177, 0.5684, 0.8358], ["Se", "2i", 0.3395, 0.9132, 0.0871], ["Se", "2i", 0.3544, 0.5699, 0.3167], ["Se", "2i", 0.4703, 0.1722, 0.3927]], "relaxed_in": "LDA", "starting_structure": "a measured one from the Crystallography Open Database", "before_relaxation": {"space_group": "P-1", "cell": {"a": 6.431, "b": 7.5, "c": 12.124, "alpha": 100.55, "beta": 93.74, "gamma": 113.45}, "sites": [["Tl", "2i", 0.1888, 0.3281, 0.0387], ["In", "2i", 0.2938, 0.0696, 0.5937], ["P", "2i", 0.066, 0.6531, 0.2967], ["P", "2i", 0.1999, 0.946, 0.2467], ["Se", "2i", 0.0563, 0.285, 0.5373], ["Se", "2i", 0.0946, 0.9807, 0.7765], ["Se", "2i", 0.2043, 0.5604, 0.8306], ["Se", "2i", 0.329, 0.9095, 0.0897], ["Se", "2i", 0.3573, 0.5744, 0.3171], ["Se", "2i", 0.4689, 0.1586, 0.39]]}}, "measured": ["Measured at 175 K: a = 6.431 Å, b = 7.500 Å, c = 12.124 Å, α = 100.55°, β = 93.74° and γ = 113.45° (McGuire et al., Chemistry of Materials, 2005; COD 4000513). The relaxed volume is 5.3% smaller. In the measured cell, the relaxed fractional coordinates put every atom within 0.13 Å of its measured place."], "notes_on_the_results": {"notes": ["Relaxed TlInP₂Se₆: space group P-1, 20 atoms in the primitive cell, 24.68 Å³ per atom, 5.75 g/cm³", "Neighbours: Tl has 8 Se at 3.15 to 3.72 Å [1 more Se at 3.90 Å]. In has 6 Se at 2.69 to 2.85 Å [InSe₆ octahedron, angles 77 to 100°]. P1 and P2 have 3 Se at 2.14 to 2.24 Å and 1 P at 2.24 Å. Se1 and Se6 have 1 P at 2.23 to 2.24 Å and 2 In at 2.72 to 2.85 Å. Se2 has 1 P at 2.19 Å, 1 In at 2.69 Å (P–Se–In 100°) and 2 Tl at 3.38 and 3.48 Å. Se3 has 1 P at 2.14 Å and 3 Tl (1 at 3.22, 1 at 3.28 and 1 at 3.72 Å). Se4 has 1 P at 2.15 Å and 2 Tl at 3.15 and 3.72 Å. Se5 has 1 P at 2.19 Å, 1 In at 2.69 Å (P–Se–In 101°) and 1 Tl at 3.32 Å. The shortest Tl–P distance is 3.75 Å and In–In 3.88 Å.", "Formation energy: −0.243 eV per atom, from hcp Tl (space group P6_3/mmc), tetragonal In (space group I4/mmm), black P (space group Cmce; measured enthalpies usually start from red P or else from white P, which lies higher) and trigonal Se (space group P3_121).", "Magnetism: no moments survive from a start with parallel spins.", "Band gap (LDA): 1.21 eV, indirect, from the zone-boundary point k = (0, 0.5, 0) to a point near k = (0.02, −0.11, 0.41). The least direct gap is 1.34 eV, at the zone-boundary point k = (0, 0.5, 0). Spin–orbit coupling, which is left out, may narrow this gap. In our tests on 202 insulators with thallium, pooled over methods from PBE and r²SCAN to hybrids and G₀W₀, it took 0.15 eV off the gap in the median, and up to 1.0. Here k is in the reciprocal axes of the conventional cell."]}, "run_times": {"this_calculation": ["LDA single point (20 atoms, 18 k-points, spin-polarised): 22 s on 4 vCPUs (AMD EPYC).", "LDA relaxation, 2 runs (20 atoms): 15 s (90 k-points, 2 steps) and 21 s (18 k-points, 12 steps) on 16 vCPUs (AMD EPYC).", "LDA single point with band energies, 3 runs (20 atoms, 24 k-points): from 18 s (bands at 78 k-points) to 28 s (bands at 88 k-points) on 16 vCPUs (AMD EPYC), summing to 65 s.", "Together these used 28 vCPU-minutes."]}}